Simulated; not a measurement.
{"material": "amorphous Sc₀.₇Hf₀.₃O₁N₀.₄₃ on 4H-SiC", "family": "amorphous insulators on GaN and silicon carbide", "design": {"channel": "4H-SiC", "host": "Sc", "guest": "Hf", "share": 0.3, "nitrogen": 0.3}, "what": "one periodic stack of partly crystallised Sc₀.₇Hf₀.₃O₁N₀.₄₃ and 4H-SiC(0001), with two interfaces", "formula": "Hf12Sc28C120H24N20O48Si120", "method": "Quenched from the melt with the learned potential PET-MAD, and partly relaxed in r²SCAN with the channel's inner planes held. The barriers use this stack's line-up, HSE06 edges for the channel, and dielectric-dependent PBE0 edges for the vibrating glass. The channel is two mirrored halves, whose backs are capped with hydrogen and face each other across a gap.", "check_against_measurements": {"summary": "Barriers for holes were compared with 18 photoemission values from three groups, mostly of simple oxides on GaN. A change of insulator within one group's values was 0.63 eV off, against 1.03 eV for predicting no change, but among the metal oxides alone it was hardly better than predicting no change. Barriers for electrons failed the same check (1.6 eV off, no better than no change), and oxynitrides, the interface's own dipole and the other properties are unchecked.", "properties": {"barrier for holes": {"bar": "missed, with an error in a change of 0.63 eV, where 0.5 was allowed and predicting no change gives 1.03", "least_change_taken_as_resolved": "0.65 eV"}}, "failed": {"barrier for electrons": "an error in a change of 1.63 eV, against a bar of 0.50 and 1.60 for predicting no change"}}, "known_limit": "Against 12 measured cases on GaN and SiC, ten of this method's conduction edges were within about 0.8 eV, as often high as low. MgO's was about 3 eV too low, and that of an oxide of Al and Ti 1.5 eV too high. So a change in the barrier for electrons between insulators was no better than predicting none.", "caveats": ["By our own rule, a cell is partly crystallised if its cations' strongest Bragg peak is over half a perfect crystal's. Glassy ones have 0.15 to 0.4 of it, and some lie between.", "The hybrid's gaps of these glasses can miss those of real films by about 2 eV either way. Silica's is 9.9 eV against a measured 8.9 (Afanas'ev and Stesmans, 2000), and MgO's barriers on GaN are 2.3 eV for holes and 0.1 for electrons, against a measured 1.2 and 2.8 (Supardan and colleagues, 2019)."], "quench_ps": 13.8, "partly_crystallised": true, "strongest_bragg_peak_of_the_cations": 0.571, "barriers_ev": {"electrons": -0.157, "holes": 1.241}, "r2scan_gap_at_one_k_point_ev": 2.117, "largest_force_left_ev_angstrom": 0.083, "structure_from_learned_potential": {"lattice_angstrom": [[9.228, 5.328, 0.0], [-9.228, 5.328, 0.0], [0.0, 0.0, 43.917]], "sites_fractional": [["Si", 0.9992, 0.5023, 0.6246], ["Si", 0.1686, 0.8355, 0.6244], ["Si", 0.9991, 0.001, 0.6241], ["Si", 0.164, 0.3336, 0.6233], ["Si", 0.3316, 0.6704, 0.623], ["Si", 0.3322, 0.1661, 0.6243], ["Si", 0.4993, 0.5037, 0.6227], ["Si", 0.6641, 0.837, 0.6244], ["Si", 0.5005, 0.0065, 0.6245], ["Si", 0.6673, 0.3381, 0.6238], ["Si", 0.8332, 0.6728, 0.6246], ["Si", 0.8339, 0.1711, 0.6244], ["C", 0.1652, 0.6676, 0.6093], ["C", 0.333, 0.0022, 0.6092], ["C", 0.1651, 0.1671, 0.6098], ["C", 0.332, 0.5016, 0.6098], ["C", 0.4997, 0.8368, 0.6099], ["C", 0.4991, 0.3358, 0.6098], ["C", 0.6659, 0.6709, 0.6099], ["C", 0.8324, 0.0019, 0.6105], ["C", 0.6692, 0.1725, 0.6096], ["C", 0.8335, 0.5052, 0.6104], ["C", 1.0, 0.8359, 0.6101], ["C", 0.9994, 0.3358, 0.6097], ["Si", 0.1663, 0.6668, 0.5666], ["Si", 0.3333, 0.0003, 0.5668], ["Si", 0.1661, 0.1661, 0.5667], ["Si", 0.3328, 0.5001, 0.5665], ["Si", 0.4999, 0.834, 0.5668], ["Si", 0.4998, 0.3334, 0.5667], ["Si", 0.6667, 0.6676, 0.5666], ["Si", 0.8331, 0.0002, 0.5669], ["Si", 0.6672, 0.168, 0.5668], ["Si", 0.8336, 0.5011, 0.567], ["Si", 1.0, 0.8337, 0.5669], ["Si", 0.9997, 0.3338, 0.5667], ["C", 0.1667, 0.5, 0.5525], ["C", 0.3333, 0.8333, 0.5525], ["C", 0.1667, 1.0, 0.5525], ["C", 0.3333, 0.3333, 0.5525], ["C", 0.5, 0.6667, 0.5525], ["C", 0.5, 0.1667, 0.5525], ["C", 0.6667, 0.5, 0.5525], ["C", 0.8333, 0.8333, 0.5525], ["C", 0.6667, 1.0, 0.5525], ["C", 0.8333, 0.3333, 0.5525], ["C", 0.0, 0.6667, 0.5525], ["C", 0.0, 0.1667, 0.5525], ["Si", 0.1667, 0.5, 0.5093], ["Si", 0.3333, 0.8333, 0.5093], ["Si", 0.1667, 1.0, 0.5093], ["Si", 0.3333, 0.3333, 0.5093], ["Si", 0.5, 0.6667, 0.5093], ["Si", 0.5, 0.1667, 0.5093], ["Si", 0.6667, 0.5, 0.5093], ["Si", 0.8333, 0.8333, 0.5093], ["Si", 0.6667, 1.0, 0.5093], ["Si", 0.8333, 0.3333, 0.5093], ["Si", 0.0, 0.6667, 0.5093], ["Si", 0.0, 0.1667, 0.5093], ["C", 0.1667, 0.6667, 0.495], ["C", 0.3333, 0.0, 0.495], ["C", 0.1667, 0.1667, 0.495], ["C", 0.3333, 0.5, 0.495], ["C", 0.5, 0.8333, 0.495], ["C", 0.5, 0.3333, 0.495], ["C", 0.6667, 0.6667, 0.495], ["C", 0.8333, 0.0, 0.495], ["C", 0.6667, 0.1667, 0.495], ["C", 0.8333, 0.5, 0.495], ["C", 0.0, 0.8333, 0.495], ["C", 0.0, 0.3333, 0.495], ["Si", 0.1667, 0.6667, 0.452], ["Si", 0.3333, 0.0, 0.452], ["Si", 0.1667, 0.1667, 0.452], ["Si", 0.3333, 0.5, 0.452], ["Si", 0.5, 0.8333, 0.452], ["Si", 0.5, 0.3333, 0.452], ["Si", 0.6667, 0.6667, 0.452], ["Si", 0.8333, 0.0, 0.452], ["Si", 0.6667, 0.1667, 0.452], ["Si", 0.8333, 0.5, 0.452], ["Si", 0.0, 0.8333, 0.452], ["Si", 0.0, 0.3333, 0.452], ["C", 1.0, 0.5, 0.4378], ["C", 0.1667, 0.8333, 0.4378], ["C", 0.0, 0.0, 0.4378], ["C", 0.1667, 0.3333, 0.4378], ["C", 0.3333, 0.6667, 0.4378], ["C", 0.3333, 0.1667, 0.4378], ["C", 0.5, 0.5, 0.4378], ["C", 0.6667, 0.8333, 0.4378], ["C", 0.5, 1.0, 0.4378], ["C", 0.6667, 0.3333, 0.4378], ["C", 0.8333, 0.6667, 0.4378], ["C", 0.8333, 0.1667, 0.4378], ["Si", 1.0, 0.5, 0.3947], ["Si", 0.1667, 0.8333, 0.3947], ["Si", 0.0, 0.0, 0.3947], ["Si", 0.1667, 0.3333, 0.3947], ["Si", 0.3333, 0.6667, 0.3947], ["Si", 0.3333, 0.1667, 0.3947], ["Si", 0.5, 0.5, 0.3947], ["Si", 0.6667, 0.8333, 0.3947], ["Si", 0.5, 1.0, 0.3947], ["Si", 0.6667, 0.3333, 0.3947], ["Si", 0.8333, 0.6667, 0.3947], ["Si", 0.8333, 0.1667, 0.3947], ["C", 0.1667, 0.6667, 0.3803], ["C", 0.3333, 0.0, 0.3803], ["C", 0.1667, 0.1667, 0.3803], ["C", 0.3333, 0.5, 0.3803], ["C", 0.5, 0.8333, 0.3803], ["C", 0.5, 0.3333, 0.3803], ["C", 0.6667, 0.6667, 0.3803], ["C", 0.8333, 0.0, 0.3803], ["C", 0.6667, 0.1667, 0.3803], ["C", 0.8333, 0.5, 0.3803], ["C", 0.0, 0.8333, 0.3803], ["C", 0.0, 0.3333, 0.3803], ["H", 0.1667, 0.6667, 0.3559], ["H", 0.3333, 0.0, 0.3559], ["H", 0.1667, 0.1667, 0.3559], ["H", 0.3333, 0.5, 0.3559], ["H", 0.5, 0.8333, 0.3559], ["H", 0.5, 0.3333, 0.3559], ["H", 0.6667, 0.6667, 0.3559], ["H", 0.8333, 0.0, 0.3559], ["H", 0.6667, 0.1667, 0.3559], ["H", 0.8333, 0.5, 0.3559], ["H", 0.0, 0.8333, 0.3559], ["H", 0.0, 0.3333, 0.3559], ["Si", 0.0003, 0.4985, 0.9984], ["Si", 0.1619, 0.8312, 0.0004], ["Si", 0.0028, 0.999, 0.9983], ["Si", 0.1689, 0.3334, 0.9993], ["Si", 0.3366, 0.6706, 0.9988], ["Si", 0.3347, 0.1668, 0.9991], ["Si", 0.5003, 0.5016, 0.0001], ["Si", 0.6725, 0.8331, 1.0], ["Si", 0.5017, 0.0032, 0.9998], ["Si", 0.6681, 0.3342, 0.0018], ["Si", 0.8309, 0.6626, 0.0011], ["Si", 0.8313, 0.1671, 0.9973], ["C", 0.1678, 0.6671, 0.0138], ["C", 0.3325, 0.9989, 0.0133], ["C", 0.1674, 0.1663, 0.0133], ["C", 0.3333, 0.5012, 0.0134], ["C", 0.504, 0.8363, 0.0135], ["C", 0.4996, 0.3342, 0.0142], ["C", 0.6657, 0.6653, 0.015], ["C", 0.8375, 0.0026, 0.0127], ["C", 0.6671, 0.1668, 0.0145], ["C", 0.8352, 0.4987, 0.0149], ["C", 0.9977, 0.8329, 0.0146], ["C", 0.0007, 0.3313, 0.0131], ["Si", 0.1667, 0.6665, 0.0569], ["Si", 0.3333, 0.9999, 0.057], ["Si", 0.1662, 0.1664, 0.0569], ["Si", 0.3329, 0.5002, 0.057], ["Si", 0.5007, 0.834, 0.0569], ["Si", 0.4997, 0.3335, 0.0573], ["Si", 0.6662, 0.6664, 0.0576], ["Si", 0.8346, 0.001, 0.0565], ["Si", 0.667, 0.1664, 0.0574], ["Si", 0.8341, 0.4998, 0.0575], ["Si", 0.9996, 0.8336, 0.0574], ["Si", 0.0001, 0.3327, 0.0565], ["C", 0.1667, 0.5, 0.0715], ["C", 0.3333, 0.8333, 0.0715], ["C", 0.1667, 1.0, 0.0715], ["C", 0.3333, 0.3333, 0.0715], ["C", 0.5, 0.6667, 0.0715], ["C", 0.5, 0.1667, 0.0715], ["C", 0.6667, 0.5, 0.0715], ["C", 0.8333, 0.8333, 0.0715], ["C", 0.6667, 1.0, 0.0715], ["C", 0.8333, 0.3333, 0.0715], ["C", 0.0, 0.6667, 0.0715], ["C", 0.0, 0.1667, 0.0715], ["Si", 0.1667, 0.5, 0.1147], ["Si", 0.3333, 0.8333, 0.1147], ["Si", 0.1667, 1.0, 0.1147], ["Si", 0.3333, 0.3333, 0.1147], ["Si", 0.5, 0.6667, 0.1147], ["Si", 0.5, 0.1667, 0.1147], ["Si", 0.6667, 0.5, 0.1147], ["Si", 0.8333, 0.8333, 0.1147], ["Si", 0.6667, 1.0, 0.1147], ["Si", 0.8333, 0.3333, 0.1147], ["Si", 0.0, 0.6667, 0.1147], ["Si", 0.0, 0.1667, 0.1147], ["C", 0.1667, 0.6667, 0.129], ["C", 0.3333, 0.0, 0.129], ["C", 0.1667, 0.1667, 0.129], ["C", 0.3333, 0.5, 0.129], ["C", 0.5, 0.8333, 0.129], ["C", 0.5, 0.3333, 0.129], ["C", 0.6667, 0.6667, 0.129], ["C", 0.8333, 0.0, 0.129], ["C", 0.6667, 0.1667, 0.129], ["C", 0.8333, 0.5, 0.129], ["C", 0.0, 0.8333, 0.129], ["C", 0.0, 0.3333, 0.129], ["Si", 0.1667, 0.6667, 0.172], ["Si", 0.3333, 0.0, 0.172], ["Si", 0.1667, 0.1667, 0.172], ["Si", 0.3333, 0.5, 0.172], ["Si", 0.5, 0.8333, 0.172], ["Si", 0.5, 0.3333, 0.172], ["Si", 0.6667, 0.6667, 0.172], ["Si", 0.8333, 0.0, 0.172], ["Si", 0.6667, 0.1667, 0.172], ["Si", 0.8333, 0.5, 0.172], ["Si", 0.0, 0.8333, 0.172], ["Si", 0.0, 0.3333, 0.172], ["C", 1.0, 0.5, 0.1862], ["C", 0.1667, 0.8333, 0.1862], ["C", 0.0, 0.0, 0.1862], ["C", 0.1667, 0.3333, 0.1862], ["C", 0.3333, 0.6667, 0.1862], ["C", 0.3333, 0.1667, 0.1862], ["C", 0.5, 0.5, 0.1862], ["C", 0.6667, 0.8333, 0.1862], ["C", 0.5, 1.0, 0.1862], ["C", 0.6667, 0.3333, 0.1862], ["C", 0.8333, 0.6667, 0.1862], ["C", 0.8333, 0.1667, 0.1862], ["Si", 1.0, 0.5, 0.2293], ["Si", 0.1667, 0.8333, 0.2293], ["Si", 0.0, 0.0, 0.2293], ["Si", 0.1667, 0.3333, 0.2293], ["Si", 0.3333, 0.6667, 0.2293], ["Si", 0.3333, 0.1667, 0.2293], ["Si", 0.5, 0.5, 0.2293], ["Si", 0.6667, 0.8333, 0.2293], ["Si", 0.5, 1.0, 0.2293], ["Si", 0.6667, 0.3333, 0.2293], ["Si", 0.8333, 0.6667, 0.2293], ["Si", 0.8333, 0.1667, 0.2293], ["C", 0.1667, 0.6667, 0.2437], ["C", 0.3333, 0.0, 0.2437], ["C", 0.1667, 0.1667, 0.2437], ["C", 0.3333, 0.5, 0.2437], ["C", 0.5, 0.8333, 0.2437], ["C", 0.5, 0.3333, 0.2437], ["C", 0.6667, 0.6667, 0.2437], ["C", 0.8333, 0.0, 0.2437], ["C", 0.6667, 0.1667, 0.2437], ["C", 0.8333, 0.5, 0.2437], ["C", 0.0, 0.8333, 0.2437], ["C", 0.0, 0.3333, 0.2437], ["H", 0.1667, 0.6667, 0.2681], ["H", 0.3333, 0.0, 0.2681], ["H", 0.1667, 0.1667, 0.2681], ["H", 0.3333, 0.5, 0.2681], ["H", 0.5, 0.8333, 0.2681], ["H", 0.5, 0.3333, 0.2681], ["H", 0.6667, 0.6667, 0.2681], ["H", 0.8333, 0.0, 0.2681], ["H", 0.6667, 0.1667, 0.2681], ["H", 0.8333, 0.5, 0.2681], ["H", 0.0, 0.8333, 0.2681], ["H", 0.0, 0.3333, 0.2681], ["O", 0.0193, 0.9924, 0.9597], ["Sc", 0.2543, 0.3657, 0.8149], ["Sc", 0.1047, 0.1022, 0.8618], ["O", 0.6643, 0.3543, 0.6616], ["O", 0.6559, 0.6802, 0.7139], ["O", 0.2526, 0.0822, 0.8937], ["Sc", 0.755, 0.9927, 0.8099], ["O", 0.9614, 0.7033, 0.7897], ["Sc", 0.4441, 0.2581, 0.8739], ["N", 0.8356, 0.0323, 0.7164], ["O", 0.312, 0.5043, 0.7103], ["O", 0.605, 0.0093, 0.9031], ["N", 0.5035, 0.3496, 0.7153], ["Sc", 0.5124, 0.1808, 0.6877], ["O", 0.4382, 0.0623, 0.8485], ["O", 0.8183, 0.681, 0.6621], ["O", 0.6406, 0.3783, 0.8421], ["Sc", 0.4756, 0.6824, 0.6918], ["N", 0.6197, 0.1463, 0.7264], ["O", 0.357, 0.3592, 0.9059], ["N", 0.351, 0.6824, 0.9596], ["O", 0.9324, 0.5153, 0.8398], ["O", 0.6599, 0.3317, 0.9641], ["Sc", 0.6045, 0.3156, 0.7532], ["Hf", 0.6638, 0.1856, 0.9332], ["O", 0.9213, 0.1763, 0.7875], ["O", 0.3728, 0.546, 0.8369], ["N", 0.0765, 0.3138, 0.8466], ["O", 0.3299, 0.1661, 0.9621], ["N", 0.9921, 0.8314, 0.7175], ["Sc", 0.8118, 0.1826, 0.7507], ["O", 0.1648, 0.665, 0.7323], ["Sc", 0.9624, 0.8887, 0.8066], ["Hf", 0.9627, 0.7971, 0.9363], ["Sc", 0.1085, 0.6976, 0.8202], ["O", 0.511, 0.014, 0.9614], ["N", 0.028, 0.1449, 0.9024], ["Sc", 0.3611, 0.5265, 0.9315], ["N", 0.3292, 0.1688, 0.6633], ["Hf", 0.2022, 0.1789, 0.9296], ["Sc", 0.6178, 0.6755, 0.7611], ["O", 0.2918, 0.2151, 0.8353], ["O", 0.2983, 0.99, 0.7279], ["O", 0.9102, 0.0029, 0.8397], ["Sc", 0.3825, 0.7094, 0.8082], ["O", 0.8435, 0.1704, 0.662], ["Sc", 0.7751, 0.513, 0.8049], ["Sc", 0.216, 0.5219, 0.866], ["Sc", 0.1059, 0.806, 0.7515], ["O", 0.9954, 0.9955, 0.6628], ["O", 0.4738, 0.7118, 0.902], ["Sc", 0.541, 0.8535, 0.9409], ["O", 0.1338, 0.0043, 0.7793], ["N", 0.1678, 0.8328, 0.6629], ["O", 0.6151, 0.0281, 0.7826], ["Hf", 0.7871, 0.4444, 0.8792], ["O", 0.0017, 0.5019, 0.6617], ["N", 0.6073, 0.313, 0.904], ["N", 0.2789, 0.7439, 0.8553], ["N", 0.4273, 0.6733, 0.7662], ["Hf", 0.4587, 0.9525, 0.7491], ["O", 0.7654, 0.1717, 0.8378], ["O", 0.1608, 0.3259, 0.6609], ["O", 0.6808, 0.8297, 0.9629], ["O", 0.1401, 0.821, 0.9628], ["O", 0.5746, 0.8483, 0.8331], ["Sc", 0.2907, 0.032, 0.8126], ["N", 0.1647, 0.1729, 0.7133], ["Hf", 0.2208, 0.5171, 0.7519], ["O", 0.2571, 0.3474, 0.7695], ["O", 0.4944, 0.8504, 0.7153], ["Hf", 0.0028, 0.212, 0.6963], ["Hf", 0.4904, 0.8557, 0.8709], ["O", 0.4998, 0.5036, 0.962], ["Sc", 0.0013, 0.3283, 0.9363], ["N", 0.0062, 0.4951, 0.96], ["Hf", 0.3305, 0.3345, 0.6899], ["Sc", 0.6535, 0.486, 0.9374], ["Sc", 0.1633, 0.6611, 0.9391], ["Hf", 0.1675, 0.9837, 0.6908], ["O", 0.1799, 0.3307, 0.9599], ["N", 0.1104, 0.8933, 0.8394], ["N", 0.7733, 0.3414, 0.785], ["Sc", 0.264, 0.1774, 0.7529], ["O", 0.004, 0.3379, 0.7295], ["O", 0.0909, 0.7586, 0.9073], ["O", 0.6352, 0.5064, 0.7745], ["O", 0.8006, 0.6098, 0.9027], ["Sc", 0.6655, 0.5147, 0.6875], ["Hf", 0.8404, 0.8571, 0.6963], ["Sc", 0.1545, 0.6602, 0.6848], ["O", 0.1771, 0.5055, 0.9106], ["O", 0.3285, 0.6694, 0.6606], ["Sc", 0.891, 0.1715, 0.8738], ["O", 0.2906, 0.8531, 0.7885], ["N", 0.5176, 0.0293, 0.662], ["Sc", 0.6602, 0.018, 0.6896], ["N", 0.1496, 0.5286, 0.7979], ["N", 0.8185, 0.174, 0.9584], ["O", 0.6619, 0.839, 0.663], ["O", 0.5004, 0.5126, 0.6616], ["Hf", 0.9567, 0.3507, 0.8123], ["O", 0.858, 0.313, 0.9002], ["Sc", 0.2215, 0.8917, 0.8758], ["O", 0.4456, 0.1698, 0.7803], ["O", 0.7682, 0.8326, 0.7874], ["N", 0.8206, 0.6506, 0.9625], ["Sc", 0.6098, 0.1836, 0.8159]]}, "structure_after_r2scan": {"lattice_angstrom": [[9.228, 5.328, 0.0], [-9.228, 5.328, 0.0], [0.0, 0.0, 43.917]], "sites_fractional": [["Si", 0.9998, 0.501, 0.6247], ["Si", 0.1686, 0.834, 0.6246], ["Si", 0.9995, 0.9999, 0.6243], ["Si", 0.1644, 0.3327, 0.6235], ["Si", 0.332, 0.6692, 0.6231], ["Si", 0.3325, 0.165, 0.6245], ["Si", 0.4995, 0.5025, 0.6229], ["Si", 0.6644, 0.8357, 0.6243], ["Si", 0.5005, 0.0051, 0.6247], ["Si", 0.668, 0.3374, 0.6238], ["Si", 0.8333, 0.6714, 0.6246], ["Si", 0.8344, 0.17, 0.6244], ["C", 0.1656, 0.6666, 0.6094], ["C", 0.3331, 0.0009, 0.6094], ["C", 0.1653, 0.1663, 0.61], ["C", 0.3322, 0.5007, 0.61], ["C", 0.4998, 0.8356, 0.61], ["C", 0.4994, 0.335, 0.61], ["C", 0.666, 0.6696, 0.61], ["C", 0.8328, 0.001, 0.6107], ["C", 0.6695, 0.1715, 0.6098], ["C", 0.8342, 0.5043, 0.6106], ["C", 0.0002, 0.8349, 0.6103], ["C", 0.9998, 0.3347, 0.6099], ["Si", 0.1664, 0.6667, 0.5667], ["Si", 0.3332, 1.0, 0.5669], ["Si", 0.1662, 0.1659, 0.5669], ["Si", 0.3329, 0.4999, 0.5666], ["Si", 0.4999, 0.8339, 0.5669], ["Si", 0.4997, 0.3331, 0.5668], ["Si", 0.6666, 0.6673, 0.5667], ["Si", 0.8331, 1.0, 0.567], ["Si", 0.6673, 0.1677, 0.5669], ["Si", 0.8337, 0.5009, 0.5671], ["Si", 0.0001, 0.8336, 0.567], ["Si", 0.9997, 0.3335, 0.5668], ["C", 0.1667, 0.5, 0.5525], ["C", 0.3333, 0.8333, 0.5525], ["C", 0.1667, 1.0, 0.5525], ["C", 0.3333, 0.3333, 0.5525], ["C", 0.5, 0.6667, 0.5525], ["C", 0.5, 0.1667, 0.5525], ["C", 0.6667, 0.5, 0.5525], ["C", 0.8333, 0.8333, 0.5525], ["C", 0.6667, 1.0, 0.5525], ["C", 0.8333, 0.3333, 0.5525], ["C", 0.0, 0.6667, 0.5525], ["C", 0.0, 0.1667, 0.5525], ["Si", 0.1667, 0.5, 0.5093], ["Si", 0.3333, 0.8333, 0.5093], ["Si", 0.1667, 1.0, 0.5093], ["Si", 0.3333, 0.3333, 0.5093], ["Si", 0.5, 0.6667, 0.5093], ["Si", 0.5, 0.1667, 0.5093], ["Si", 0.6667, 0.5, 0.5093], ["Si", 0.8333, 0.8333, 0.5093], ["Si", 0.6667, 1.0, 0.5093], ["Si", 0.8333, 0.3333, 0.5093], ["Si", 0.0, 0.6667, 0.5093], ["Si", 0.0, 0.1667, 0.5093], ["C", 0.1667, 0.6667, 0.495], ["C", 0.3333, 0.0, 0.495], ["C", 0.1667, 0.1667, 0.495], ["C", 0.3333, 0.5, 0.495], ["C", 0.5, 0.8333, 0.495], ["C", 0.5, 0.3333, 0.495], ["C", 0.6667, 0.6667, 0.495], ["C", 0.8333, 0.0, 0.495], ["C", 0.6667, 0.1667, 0.495], ["C", 0.8333, 0.5, 0.495], ["C", 0.0, 0.8333, 0.495], ["C", 0.0, 0.3333, 0.495], ["Si", 0.1667, 0.6667, 0.452], ["Si", 0.3333, 0.0, 0.452], ["Si", 0.1667, 0.1667, 0.452], ["Si", 0.3333, 0.5, 0.452], ["Si", 0.5, 0.8333, 0.452], ["Si", 0.5, 0.3333, 0.452], ["Si", 0.6667, 0.6667, 0.452], ["Si", 0.8333, 0.0, 0.452], ["Si", 0.6667, 0.1667, 0.452], ["Si", 0.8333, 0.5, 0.452], ["Si", 0.0, 0.8333, 0.452], ["Si", 0.0, 0.3333, 0.452], ["C", 1.0, 0.5, 0.4378], ["C", 0.1667, 0.8333, 0.4378], ["C", 0.0, 0.0, 0.4378], ["C", 0.1667, 0.3333, 0.4378], ["C", 0.3333, 0.6667, 0.4378], ["C", 0.3333, 0.1667, 0.4378], ["C", 0.5, 0.5, 0.4378], ["C", 0.6667, 0.8333, 0.4378], ["C", 0.5, 1.0, 0.4378], ["C", 0.6667, 0.3333, 0.4378], ["C", 0.8333, 0.6667, 0.4378], ["C", 0.8333, 0.1667, 0.4378], ["Si", 1.0, 0.5, 0.3947], ["Si", 0.1667, 0.8333, 0.3947], ["Si", 0.0, 0.0, 0.3947], ["Si", 0.1667, 0.3333, 0.3947], ["Si", 0.3333, 0.6667, 0.3947], ["Si", 0.3333, 0.1667, 0.3947], ["Si", 0.5, 0.5, 0.3947], ["Si", 0.6667, 0.8333, 0.3947], ["Si", 0.5, 1.0, 0.3947], ["Si", 0.6667, 0.3333, 0.3947], ["Si", 0.8333, 0.6667, 0.3947], ["Si", 0.8333, 0.1667, 0.3947], ["C", 0.1667, 0.6667, 0.3803], ["C", 0.3333, 0.0, 0.3803], ["C", 0.1667, 0.1667, 0.3803], ["C", 0.3333, 0.5, 0.3803], ["C", 0.5, 0.8333, 0.3803], ["C", 0.5, 0.3333, 0.3803], ["C", 0.6667, 0.6667, 0.3803], ["C", 0.8333, 0.0, 0.3803], ["C", 0.6667, 0.1667, 0.3803], ["C", 0.8333, 0.5, 0.3803], ["C", 0.0, 0.8333, 0.3803], ["C", 0.0, 0.3333, 0.3803], ["H", 0.1667, 0.6667, 0.3559], ["H", 0.3333, 0.0, 0.3559], ["H", 0.1667, 0.1667, 0.3559], ["H", 0.3333, 0.5, 0.3559], ["H", 0.5, 0.8333, 0.3559], ["H", 0.5, 0.3333, 0.3559], ["H", 0.6667, 0.6667, 0.3559], ["H", 0.8333, 0.0, 0.3559], ["H", 0.6667, 0.1667, 0.3559], ["H", 0.8333, 0.5, 0.3559], ["H", 0.0, 0.8333, 0.3559], ["H", 0.0, 0.3333, 0.3559], ["Si", 0.9988, 0.4957, 0.9986], ["Si", 0.1612, 0.8286, 0.0007], ["Si", 0.0023, 0.9965, 0.9986], ["Si", 0.1677, 0.33, 0.9995], ["Si", 0.3351, 0.6677, 0.9993], ["Si", 0.3338, 0.1643, 0.9994], ["Si", 0.5003, 0.4992, 0.0005], ["Si", 0.672, 0.831, 0.0004], ["Si", 0.5001, 0.0008, 0.0004], ["Si", 0.6665, 0.3315, 0.0018], ["Si", 0.8302, 0.6609, 0.001], ["Si", 0.829, 0.1635, 0.9976], ["C", 0.1665, 0.6646, 0.0139], ["C", 0.3312, 0.9967, 0.0135], ["C", 0.1669, 0.1642, 0.0135], ["C", 0.3326, 0.4983, 0.0135], ["C", 0.5031, 0.8342, 0.0138], ["C", 0.499, 0.3318, 0.0143], ["C", 0.6653, 0.6634, 0.0151], ["C", 0.8369, 0.0004, 0.0129], ["C", 0.6657, 0.1649, 0.0147], ["C", 0.8339, 0.4967, 0.0148], ["C", 0.9973, 0.8308, 0.0147], ["C", 0.9998, 0.3289, 0.013], ["Si", 0.1665, 0.6661, 0.057], ["Si", 0.3329, 0.9993, 0.0571], ["Si", 0.1661, 0.166, 0.0569], ["Si", 0.3328, 0.4996, 0.057], ["Si", 0.5005, 0.8336, 0.0571], ["Si", 0.4996, 0.3331, 0.0574], ["Si", 0.6663, 0.666, 0.0576], ["Si", 0.8346, 0.0007, 0.0566], ["Si", 0.6669, 0.1662, 0.0574], ["Si", 0.8338, 0.4994, 0.0574], ["Si", 0.9992, 0.833, 0.0574], ["Si", 0.9998, 0.3322, 0.0566], ["C", 0.1667, 0.5, 0.0715], ["C", 0.3333, 0.8333, 0.0715], ["C", 0.1667, 1.0, 0.0715], ["C", 0.3333, 0.3333, 0.0715], ["C", 0.5, 0.6667, 0.0715], ["C", 0.5, 0.1667, 0.0715], ["C", 0.6667, 0.5, 0.0715], ["C", 0.8333, 0.8333, 0.0715], ["C", 0.6667, 1.0, 0.0715], ["C", 0.8333, 0.3333, 0.0715], ["C", 0.0, 0.6667, 0.0715], ["C", 0.0, 0.1667, 0.0715], ["Si", 0.1667, 0.5, 0.1147], ["Si", 0.3333, 0.8333, 0.1147], ["Si", 0.1667, 1.0, 0.1147], ["Si", 0.3333, 0.3333, 0.1147], ["Si", 0.5, 0.6667, 0.1147], ["Si", 0.5, 0.1667, 0.1147], ["Si", 0.6667, 0.5, 0.1147], ["Si", 0.8333, 0.8333, 0.1147], ["Si", 0.6667, 1.0, 0.1147], ["Si", 0.8333, 0.3333, 0.1147], ["Si", 0.0, 0.6667, 0.1147], ["Si", 0.0, 0.1667, 0.1147], ["C", 0.1667, 0.6667, 0.129], ["C", 0.3333, 0.0, 0.129], ["C", 0.1667, 0.1667, 0.129], ["C", 0.3333, 0.5, 0.129], ["C", 0.5, 0.8333, 0.129], ["C", 0.5, 0.3333, 0.129], ["C", 0.6667, 0.6667, 0.129], ["C", 0.8333, 0.0, 0.129], ["C", 0.6667, 0.1667, 0.129], ["C", 0.8333, 0.5, 0.129], ["C", 0.0, 0.8333, 0.129], ["C", 0.0, 0.3333, 0.129], ["Si", 0.1667, 0.6667, 0.172], ["Si", 0.3333, 0.0, 0.172], ["Si", 0.1667, 0.1667, 0.172], ["Si", 0.3333, 0.5, 0.172], ["Si", 0.5, 0.8333, 0.172], ["Si", 0.5, 0.3333, 0.172], ["Si", 0.6667, 0.6667, 0.172], ["Si", 0.8333, 0.0, 0.172], ["Si", 0.6667, 0.1667, 0.172], ["Si", 0.8333, 0.5, 0.172], ["Si", 0.0, 0.8333, 0.172], ["Si", 0.0, 0.3333, 0.172], ["C", 1.0, 0.5, 0.1862], ["C", 0.1667, 0.8333, 0.1862], ["C", 0.0, 0.0, 0.1862], ["C", 0.1667, 0.3333, 0.1862], ["C", 0.3333, 0.6667, 0.1862], ["C", 0.3333, 0.1667, 0.1862], ["C", 0.5, 0.5, 0.1862], ["C", 0.6667, 0.8333, 0.1862], ["C", 0.5, 1.0, 0.1862], ["C", 0.6667, 0.3333, 0.1862], ["C", 0.8333, 0.6667, 0.1862], ["C", 0.8333, 0.1667, 0.1862], ["Si", 1.0, 0.5, 0.2293], ["Si", 0.1667, 0.8333, 0.2293], ["Si", 0.0, 0.0, 0.2293], ["Si", 0.1667, 0.3333, 0.2293], ["Si", 0.3333, 0.6667, 0.2293], ["Si", 0.3333, 0.1667, 0.2293], ["Si", 0.5, 0.5, 0.2293], ["Si", 0.6667, 0.8333, 0.2293], ["Si", 0.5, 1.0, 0.2293], ["Si", 0.6667, 0.3333, 0.2293], ["Si", 0.8333, 0.6667, 0.2293], ["Si", 0.8333, 0.1667, 0.2293], ["C", 0.1667, 0.6667, 0.2437], ["C", 0.3333, 0.0, 0.2437], ["C", 0.1667, 0.1667, 0.2437], ["C", 0.3333, 0.5, 0.2437], ["C", 0.5, 0.8333, 0.2437], ["C", 0.5, 0.3333, 0.2437], ["C", 0.6667, 0.6667, 0.2437], ["C", 0.8333, 0.0, 0.2437], ["C", 0.6667, 0.1667, 0.2437], ["C", 0.8333, 0.5, 0.2437], ["C", 0.0, 0.8333, 0.2437], ["C", 0.0, 0.3333, 0.2437], ["H", 0.1667, 0.6667, 0.2681], ["H", 0.3333, 0.0, 0.2681], ["H", 0.1667, 0.1667, 0.2681], ["H", 0.3333, 0.5, 0.2681], ["H", 0.5, 0.8333, 0.2681], ["H", 0.5, 0.3333, 0.2681], ["H", 0.6667, 0.6667, 0.2681], ["H", 0.8333, 0.0, 0.2681], ["H", 0.6667, 0.1667, 0.2681], ["H", 0.8333, 0.5, 0.2681], ["H", 0.0, 0.8333, 0.2681], ["H", 0.0, 0.3333, 0.2681], ["O", 0.0198, 0.9888, 0.9602], ["Sc", 0.2554, 0.363, 0.8156], ["Sc", 0.103, 0.087, 0.862], ["O", 0.6644, 0.3516, 0.6617], ["O", 0.6571, 0.6773, 0.7139], ["O", 0.2573, 0.0779, 0.8944], ["Sc", 0.7553, 0.9874, 0.8097], ["O", 0.9615, 0.6964, 0.7908], ["Sc", 0.443, 0.2531, 0.8732], ["N", 0.8358, 0.029, 0.7165], ["O", 0.3148, 0.5045, 0.7108], ["O", 0.5765, 0.9906, 0.904], ["N", 0.5035, 0.3475, 0.7156], ["Sc", 0.513, 0.1791, 0.6874], ["O", 0.436, 0.0677, 0.8473], ["O", 0.8177, 0.6783, 0.6623], ["O", 0.6407, 0.3741, 0.8426], ["Sc", 0.4773, 0.6803, 0.6913], ["N", 0.6177, 0.141, 0.7267], ["O", 0.3515, 0.3533, 0.9059], ["N", 0.3462, 0.6766, 0.9601], ["O", 0.9339, 0.5085, 0.8402], ["O", 0.6587, 0.3275, 0.964], ["Sc", 0.6032, 0.313, 0.7537], ["Hf", 0.6561, 0.1767, 0.9335], ["O", 0.921, 0.1725, 0.7877], ["O", 0.3749, 0.5418, 0.8385], ["N", 0.0761, 0.309, 0.847], ["O", 0.3299, 0.1632, 0.9623], ["N", 0.9936, 0.8306, 0.718], ["Sc", 0.8127, 0.1789, 0.7507], ["O", 0.1657, 0.6618, 0.7329], ["Sc", 0.9609, 0.8808, 0.8067], ["Hf", 0.9657, 0.796, 0.9363], ["Sc", 0.1102, 0.6922, 0.8206], ["O", 0.5077, 0.0089, 0.9622], ["N", 0.0235, 0.1267, 0.9023], ["Sc", 0.3562, 0.5153, 0.9332], ["N", 0.3292, 0.1661, 0.6637], ["Hf", 0.2025, 0.1721, 0.9296], ["Sc", 0.6194, 0.6705, 0.7609], ["O", 0.2871, 0.2096, 0.8355], ["O", 0.2954, 0.9845, 0.7284], ["O", 0.9106, 0.9964, 0.8396], ["Sc", 0.3868, 0.7075, 0.809], ["O", 0.8424, 0.1681, 0.6621], ["Sc", 0.7737, 0.507, 0.8057], ["Sc", 0.2139, 0.5126, 0.8671], ["Sc", 0.1045, 0.8003, 0.7519], ["O", 0.9961, 0.9932, 0.6631], ["O", 0.4811, 0.6948, 0.9045], ["Sc", 0.5347, 0.8452, 0.9422], ["O", 0.131, 0.999, 0.7798], ["N", 0.1678, 0.8292, 0.6632], ["O", 0.6122, 0.0208, 0.7831], ["Hf", 0.7855, 0.4348, 0.8794], ["O", 0.0037, 0.5003, 0.6619], ["N", 0.6054, 0.3077, 0.9043], ["N", 0.2843, 0.7379, 0.8567], ["N", 0.4283, 0.666, 0.7675], ["Hf", 0.4583, 0.9501, 0.749], ["O", 0.7666, 0.1673, 0.8381], ["O", 0.1629, 0.3254, 0.6611], ["O", 0.6795, 0.8279, 0.9634], ["O", 0.1379, 0.815, 0.9631], ["O", 0.5791, 0.8433, 0.8337], ["Sc", 0.2898, 0.029, 0.8122], ["N", 0.1651, 0.1711, 0.7133], ["Hf", 0.2237, 0.514, 0.7523], ["O", 0.2547, 0.3425, 0.7702], ["O", 0.4964, 0.8458, 0.716], ["Hf", 0.0016, 0.2087, 0.6961], ["Hf", 0.4925, 0.8306, 0.8728], ["O", 0.5009, 0.4992, 0.9624], ["Sc", 0.9959, 0.3216, 0.9368], ["N", 0.0036, 0.4901, 0.96], ["Hf", 0.3299, 0.3324, 0.69], ["Sc", 0.6561, 0.4842, 0.9375], ["Sc", 0.1606, 0.6551, 0.9387], ["Hf", 0.1686, 0.9801, 0.6908], ["O", 0.1765, 0.3244, 0.9601], ["N", 0.1113, 0.8879, 0.8403], ["N", 0.7729, 0.3365, 0.7854], ["Sc", 0.2597, 0.1725, 0.7531], ["O", 0.0016, 0.3338, 0.7295], ["O", 0.0958, 0.7586, 0.9073], ["O", 0.6353, 0.5022, 0.7754], ["O", 0.8057, 0.6031, 0.9025], ["Sc", 0.6655, 0.5114, 0.6875], ["Hf", 0.8414, 0.8536, 0.6963], ["Sc", 0.1559, 0.6573, 0.6851], ["O", 0.1733, 0.4977, 0.9114], ["O", 0.3293, 0.6684, 0.6608], ["Sc", 0.8955, 0.1658, 0.8731], ["O", 0.2897, 0.8482, 0.7894], ["N", 0.5153, 0.0247, 0.6625], ["Sc", 0.6593, 0.0138, 0.6894], ["N", 0.1515, 0.5259, 0.7988], ["N", 0.8134, 0.1679, 0.9586], ["O", 0.6617, 0.8371, 0.663], ["O", 0.5004, 0.5101, 0.6618], ["Hf", 0.9567, 0.3468, 0.8124], ["O", 0.8534, 0.3005, 0.9003], ["Sc", 0.2311, 0.8899, 0.8762], ["O", 0.4444, 0.1654, 0.7802], ["O", 0.7683, 0.8276, 0.7872], ["N", 0.8214, 0.6505, 0.9623], ["Sc", 0.6087, 0.1762, 0.8163]]}, "definitions": "The barrier for holes is the channel's valence edge less the insulator's, and that for electrons is the insulator's conduction edge less the channel's. By our own rule, the glass's valence edge passes over one filled level for every 20 anions, which in oxides usually puts it 0.2 to 0.7 eV under the highest, and with nitrogen can put it further. Its conduction edge passes over up to as many empty levels that are spread over fewer than ten atoms.", "run_times": ["r²SCAN and HSE06 on the channel's crystal (8 atoms): 8 s on 16 vCPUs (Intel Xeon).", "melt, quench and vibrations of the glass with PET-MAD, 6 runs (107 atoms): 1,738 to 2,647 s each on 4 vCPUs (AMD EPYC).", "r²SCAN relaxation of the glass in the DFT code, 6 runs (107 atoms): 257 to 616 s each on 16 vCPUs (Intel Xeon).", "levels of the glass in the DFT code, once with HSE06 and twice with dielectric-dependent PBE0, 6 runs (107 atoms): 509 to 854 s each on 16 vCPUs (Intel Xeon).", "melt and quench of the insulator on the channel with PET-MAD, 10 runs (276 atoms): 766 to 2,178 s each on 16 vCPUs (AMD EPYC, Intel Xeon).", "r²SCAN relaxation of the stack in the DFT code, 10 runs (372 atoms): 337 to 952 s each on 16 vCPUs (Intel Xeon)."]}